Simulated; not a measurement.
{"formula": "SiP2O7", "space_group": "Pa-3", "property": "relaxed structure and ground state", "method": {"name": "SCAN", "program": "VASP 6.6.1", "in_general": "The crystal is relaxed with density functional theory in VASP, a plane-wave PAW code, using SCAN, a meta-GGA functional, with spin. DFT starts from a learned potential's guess (PET-MAD or PET-OMat) where that lies near the starting structure, and from the starting structure too where the guess goes far. A few collinear magnetic orders are tried wherever a moment survives, and the relaxation keeps the starting symmetry unless such an order lowers it. All this is at 0 K, for perfectly ordered crystals, without zero-point energy, spin–orbit coupling, a Hubbard U or long-range dispersion forces. VASP gives the energies, forces and stresses, and our own optimiser moves the atoms and the cell, with the stress corrected for the finite cutoff.", "caveats": ["This is the small average cell, with straight P–O–P links. The real cubic crystal has a cell 27 times as large, in which most are bent."]}, "values": {"volume_Å3_per_atom": 11.16, "density_g_per_cm3": 3.01, "formation_energy_eV_per_atom": -2.498, "band_gap_eV": 6.64, "least_direct_gap_eV": 6.64, "magnetic_order": "none"}, "structure": {"cell": {"a": 7.642}, "sites": [["Si", "4a", 0, 0, 0], ["P", "8c", 0.3803, 0.3803, 0.3803], ["O", "4b", 0.5, 0.5, 0.5], ["O", "24d", 0.0612, 0.694, 0.396]], "relaxed_in": "SCAN", "starting_structure": "a calculated one from the Materials Project", "before_relaxation": {"space_group": "Pa-3", "cell": {"a": 7.734}, "sites": [["Si", "4a", 0, 0, 0], ["P", "8c", 0.381, 0.381, 0.381], ["O", "4b", 0.5, 0.5, 0.5], ["O", "24d", 0.0609, 0.6952, 0.3988]]}}, "notes_on_the_results": {"notes": ["Relaxed SiP₂O₇: space group Pa-3, 40 atoms in the primitive cell, 11.16 Å³ per atom, 3.01 g/cm³", "Neighbours: Si has 6 O at 1.75 Å [SiO₆ octahedron]. P has 4 O (3 at 1.50 and 1 at 1.58 Å). O1 has 2 P at 1.58 Å (180° apart). O2 has 1 P at 1.50 Å and 1 Si at 1.75 Å (P–O–Si 158°).", "Formation energy: −2.498 eV per atom, from Si (space group Fd-3m), black P (space group Cmce; measured enthalpies usually start from red P or else from white P, which lies higher) and O₂ molecules.", "Magnetism: no moments survive from a start with parallel spins.", "Band gap (SCAN): 6.64 eV, direct, at Γ."]}, "run_times": {"this_calculation": ["The learned potential PET-MAD, first guess at the structure, which DFT may not use (40 atoms): 16 s on 4 vCPUs (AMD EPYC).", "VASP, SCAN single point, 2 runs (40 atoms): 5.1 min (3×3×3 k-mesh, spin-polarised, light settings) and 6.3 min (54 k-points) on 4 vCPUs (Intel Xeon).", "The learned potential PET-OMat, finite-difference Hessian to precondition DFT's relaxation (40 atoms): 11 s on 4 vCPUs (AMD EPYC).", "VASP, SCAN relaxation (40 atoms, 3×3×3 k-mesh, 4 steps): 6.7 min on 16 vCPUs (AMD EPYC).", "VASP, SCAN single point with band energies (40 atoms, 3×3×3 k-mesh, bands at 17 k-points): 7.1 min on 16 vCPUs (AMD EPYC).", "Together these used 4.5 vCPU-hours."]}}